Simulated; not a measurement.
{"formula": "Cu2AsBr5", "space_group": "P1", "property": "spin–orbit splittings at the band edges", "method": {"name": "r²SCAN with spin–orbit coupling", "program": "dft", "known_error": "In our tests on 11 semiconductors with no atom heavier than tellurium, r²SCAN's split-off energies were typically 5% under the measured ones (in Carrier and Wei, arXiv:cond-mat/0403409), while its gaps are usually too narrow, and its spin splittings have had only one test against measurement (Sakano et al., arXiv:1205.3005)."}, "notes": ["The bands, and so the gap, were made self-consistent with spin–orbit coupling, with no atom moved.", "Coordinates of k are in the reciprocal axes of the conventional cell.", "The remaining notes are on the crystal's structure and ground state.", "r²SCAN binds monovalent Cu in halides too weakly against divalent Cu and the metal, by 0.3 to 0.5 eV for each Cu atom in our tests against measurement. So it makes the real CuCl, CuBr and CuI unstable, and halides with less Cu too stable.", "r²SCAN+rVV10 puts Cu's and Ag's filled d levels too high, so such a compound's gap is typically 1 to 2 eV too narrow, and can close."], "caution": "Some of these results are doubtful; see the notes after them.", "structure": {"cell": {"a": 6.256, "b": 6.791, "c": 6.768, "alpha": 96.7, "beta": 116.39, "gamma": 110.29}, "sites": [["Cu", "1a", 0, 0, 0], ["Cu", "1a", 0.5967, 0.3769, 1.0589], ["As", "1a", 0.8177, -0.0226, 0.5737], ["Br", "1a", 0.2145, 0.2652, 0.6443], ["Br", "1a", 0.4886, 0.1902, 0.2991], ["Br", "1a", 0.7169, 0.7654, 0.1368], ["Br", "1a", 0.9181, 0.3137, 0.993], ["Br", "1a", 1.0046, 0.7329, 0.7358]], "relaxed_in": "r²SCAN+rVV10", "starting_structure": "a calculated one from the Alexandria database"}, "values": {"r²SCAN_gap_without_the_coupling_eV": 0.98, "r²SCAN_gap_with_the_coupling_eV": 0.95, "valence_top_at": "near k = (−0.08, 0.11, 0.03)", "conduction_bottom_at": "near k = (−0.52, 0.4, 0.13)", "valence_spin_splitting_meV": 20, "valence_spin_splitting_coefficient_α_eV_Å": 0.1, "conduction_spin_splitting_meV": 13, "conduction_spin_splitting_coefficient_α_eV_Å": 0.09}, "ground_state": {"method": "r²SCAN+rVV10", "program": "dft", "energy_above_hull_meV_per_atom": 96, "magnetic_order": "none"}, "notes_on_the_results": {"notes": ["r²SCAN's gap with the coupling, 0.95 eV, is well under HSE06's with spin–orbit coupling, 1.75, which can make the spin splittings many times too large.", "Without the coupling, the valence edge at Γ has three levels within 224 meV. With it, the second pair of levels there lies 144 meV lower than the first, and the third 247 meV lower. The closest fit to one threefold level has a split-off energy of 92 meV. That doesn't count as a value, since unrelated levels can fit an energy so far under their spread by chance.", "Without the coupling, the conduction edge isn't a threefold level that lies clear of the other bands, so it gets no split-off energy.", "Spins at the valence edge: the band's two branches lie 20 meV apart. The edge lies 0.116 Å⁻¹ from Γ, where time reversal makes them meet, and 6.8 meV higher than the band there. Near Γ they part by 2αk, with a linear coefficient α of 0.10 eV Å roughly along [1 −2 −3], 0.07 roughly along [2 −2 3], and next to nothing at right angles to both. The spins mix Rashba's pattern with Dresselhaus's. Their component along any one axis makes up at most 69% of their squared length, with each direction of k weighted by its splitting squared. Rashba's pattern makes up 18% of the spins' squared length, with the same weights.", "Spins at the conduction edge: the band's two branches lie 13 meV apart. The edge lies 0.144 Å⁻¹ from the zone-boundary point k = (0.5, −0.5, 0), where time reversal makes them meet, and 4.2 meV lower than the band there. Near that point they part by 2αk, with a linear coefficient α of 0.09 eV Å along [0 1 2], 0.07 roughly along [3 1 1], and next to nothing at right angles to both. The edge was found in a direction in which α is under 0.05 eV Å. The spins mix Rashba's pattern with Dresselhaus's. Their component along any one axis makes up at most 66% of their squared length, with each direction of k weighted by its splitting squared. Rashba's pattern makes up 51% of the spins' squared length, with the same weights.", "The remaining notes are on the crystal's structure and ground state.", "The crystal's relaxation moved far from the starting structure."]}, "run_times": {"this_property": ["r²SCAN single point (8 atoms, 48 k-points): 21 s on 4 vCPUs (Intel Xeon).", "r²SCAN single point (8 atoms, 180 k-points): 13 s on 16 vCPUs (Intel Xeon).", "r²SCAN single point with band energies, 2 runs (8 atoms, 120 k-points): 10 s (bands at 52 k-points) and 28 s (bands at 301 k-points) on 16 vCPUs (Intel Xeon).", "r²SCAN single point with band energies (8 atoms, 120 k-points, bands at 15 k-points): 45 s on 4 vCPUs (Intel Xeon).", "r²SCAN+SOC single point with band energies (8 atoms, 72 k-points, with a search for the band edges over many further k-points): 47 s on 16 vCPUs (Intel Xeon).", "Together these used 31 vCPU-minutes."]}}